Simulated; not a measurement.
{"formula": "B2AsP", "space_group": "I-42d", "property": "effective masses", "method": {"name": "r²SCAN without spin–orbit coupling or phonons, as the bare bands' conductivity masses, averaged over each edge's carriers at 300 K", "program": "The DFT code and BoltzTraP2 26.3.1", "known_error": "In our tests against HSE06 with spin–orbit coupling, r²SCAN's mean masses were 8% off for the electrons of 12 semiconductors and 13% off for the holes of nine, which were mostly too light."}, "notes": ["A carrier's mass is the harmonic mean over directions.", "The distance to the next band is the least at one k-point, among the states within 0.1 eV of the edge.", "Coordinates of k are in the reciprocal axes of the conventional cell.", "The remaining notes are on the crystal's structure and ground state.", "The gap in r²SCAN is typically 20 to 30% too narrow, by our tests."], "values": {"electron_mass_mₑ": 0.31, "electron_masses_by_direction_mₑ": {"in the ab plane": 0.24, "along c": 0.8}, "electron_density_of_states_mass_mₑ": 0.69, "effective_density_of_conduction_states_at_300_K_per_cm3": 1.4e+19, "conduction_bottom_at": "near k = (0, 0, 0.39)", "distance_to_the_next_conduction_band_eV": 0.47, "hole_mass_mₑ": 0.34, "hole_masses_by_direction_mₑ": {"in the ab plane": 0.34, "along c": 0.34}, "hole_density_of_states_mass_mₑ": 0.91, "effective_density_of_valence_states_at_300_K_per_cm3": 2.2e+19, "valence_top_at": "Γ", "distance_to_the_next_valence_band_eV": 0.0}, "structure": {"cell": {"a": 4.66, "c": 9.305}, "sites": [["B", "8d", 0.2684, 0.25, 0.125], ["As", "4a", 0, 0, 0], ["P", "4b", 0, 0, 0.5]], "relaxed_in": "r²SCAN", "starting_structure": "a calculated one from the Alexandria database"}, "ground_state": {"method": "r²SCAN", "program": "dft", "energy_above_hull_meV_per_atom": 17, "magnetic_order": "none"}, "run_times": {"this_property": ["r²SCAN single point with band energies, 5 runs (8 atoms, 5×5×5 k-mesh): from 3 s (bands at 1 k-point) to 15 s (bands at 251 k-points) on 4 vCPUs (AMD EPYC), summing to 49 s.", "r²SCAN single point with band energies, 2 runs (8 atoms, 5×5×5 k-mesh, bands at 320 k-points): 6 to 9 s each on 16 vCPUs (AMD EPYC).", "BoltzTraP2, band interpolation and Boltzmann transport (8 atoms, 7 bands, 738 irreducible k-points): 41 s on 4 vCPUs (Intel Xeon).", "Together these used 10 vCPU-minutes."]}}